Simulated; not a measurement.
{"formula": "BaSrSeS", "space_group": "R3m", "property": "electronic permittivity and Born charges", "method": {"name": "HSE06 perturbation theory, with the ions held, on the structure from r²SCAN+rVV10", "program": "dft", "known_error": "In our tests of HSE06 on 19 crystals without moments, the electronic permittivity was typically 2% from the measured one, and at worst 35% too low."}, "notes": ["The indices and the reflectance, at normal incidence, hold well below the gap and above the vibrations, and the polarisability is by Clausius and Mossotti's relation. A single permittivity is a mean over directions, and the single index and the reflectance follow from the mean electronic permittivity. The principal indices are listed lowest first, and the birefringence is their spread.", "Tensors have x along a and y in the plane of a and b, and a Born tensor is that of the atom at its site's listed position, with a row for each direction of the field.", "The structure's stability wasn't tested in HSE06.", "The remaining notes are on the crystal's structure and ground state.", "The gap in r²SCAN+rVV10 is typically 20 to 30% too narrow, by our tests."], "structure": {"cell": {"a": 4.46, "c": 21.925}, "sites": [["Ba", "3a", 0, 0, 0], ["Sr", "3a", 0, 0, 0.4946], ["Se", "3a", 0, 0, 0.2424], ["S", "3a", 0, 0, 0.7516]], "relaxed_in": "r²SCAN+rVV10", "starting_structure": "a calculated one from the Alexandria database"}, "values": {"electronic_permittivity": 4.51, "refractive_index": 2.12, "principal_refractive_indices": [2.122, 2.122, 2.123], "birefringence": 0.001, "reflectance_below_the_gap": 0.129, "electronic_polarisability_Å3_per_formula_unit": 16.2, "electronic_permittivity_tensor": [[4.5, 0, 0], [0, 4.5, 0], [0, 0, 4.51]], "born_charges_e": [{"site": "Ba", "mean": 2.54, "tensor": [[2.52, 0, 0], [0, 2.52, 0], [0, 0, 2.59]]}, {"site": "Sr", "mean": 2.38, "tensor": [[2.39, 0, 0], [0, 2.39, 0], [0, 0, 2.36]]}, {"site": "Se", "mean": -2.39, "tensor": [[-2.39, 0, 0], [0, -2.39, 0], [0, 0, -2.38]]}, {"site": "S", "mean": -2.54, "tensor": [[-2.52, 0, 0], [0, -2.52, 0], [0, 0, -2.57]]}]}, "ground_state": {"method": "r²SCAN+rVV10", "program": "dft", "energy_above_hull_meV_per_atom": 29, "magnetic_order": "none"}, "run_times": {"this_property": ["HSE06 single point (4 atoms, 32 k-points): 5 s on 16 vCPUs (AMD EPYC).", "HSE06 DFPT permittivity and Born charges with their ground state (4 atoms, 32 k-points, further k-points of its own for the field's response): 30 s on 16 vCPUs (AMD EPYC).", "Together these used 9.3 vCPU-minutes."]}}